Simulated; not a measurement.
{"formula": "C4H10Cl4NbS2", "space_group": "P2_1", "property": "band gap", "method": {"name": "HSE06, without phonons or spin–orbit coupling", "program": "dft", "known_error": "In our one test on a magnet of a 4d or 5d metal HSE06's gap was about 2 eV wider than the measured one, and in 44 magnetic insulators of 3d metals it missed by 0.7 eV on average."}, "notes": ["HSE06's band edges were sought on its k-mesh, at points where the ground state's bands lie at or near their edges, and where its own levels pointed to a narrower gap. So a place that symmetry doesn't fix is usually taken from those bands, and is only rough.", "An atomic sphere holds only a third to three quarters of a 4d or 5d ion's spin.", "Coordinates of k are in the reciprocal axes of the conventional cell.", "The remaining notes are on the crystal's structure and ground state.", "r²SCAN+rVV10 can choose the wrong magnetic order, or give one to a crystal that really has none."], "caution": "The crystal's structure or ground state is in some doubt; see the notes after the results.", "values": {"band_gap_eV": 1.84, "gap_type": "direct", "valence_top_at": "near k = (0.14, 0, −0.47)", "conduction_bottom_at": "near k = (0.14, 0, −0.47)", "least_direct_gap_eV": 1.84, "sizes_of_the_largest_moments_within_atomic_spheres_μB": {"Nb": 0.58}}, "structure": {"cell": {"a": 7.209, "b": 11.223, "c": 7.948, "beta": 115.81}, "sites": [["Nb", "2a", 0.1939, -0.0002, 0.2458], ["C", "2a", 0.0194, 0.0854, 0.7501], ["C", "2a", 0.3159, 0.3525, 0.6606], ["C", "2a", 0.4033, 0.8801, 0.9612], ["C", "2a", 0.4355, 0.0123, 0.9462], ["H", "2a", 0.0226, 0.4918, 0.2754], ["H", "2a", 0.05, 0.122, 0.6377], ["H", "2a", 0.1048, 0.6352, 0.2392], ["H", "2a", 0.2279, 0.2929, 0.7064], ["H", "2a", 0.2521, 0.8509, 0.8586], ["H", "2a", 0.2659, 0.4442, 0.659], ["H", "2a", 0.2963, 0.3267, 0.5216], ["H", "2a", 0.4171, 0.5432, 0.9457], ["H", "2a", 0.4324, 0.0328, 0.8105], ["H", "2a", 0.481, 0.3284, 0.0613], ["S", "2a", 0.242, 0.106, 0.9699], ["S", "2a", 0.4151, 0.834, 0.1847], ["Cl", "2a", 0.0284, 0.6487, 0.73], ["Cl", "2a", 0.0691, 0.3909, 0.9923], ["Cl", "2a", 0.1961, 0.8814, 0.4926], ["Cl", "2a", 0.4988, 0.106, 0.4144]], "relaxed_in": "r²SCAN+rVV10", "starting_structure": "a calculated one from the Materials Cloud three-dimensional crystals database, as copied in the data set Massive Atomic Diversity"}, "ground_state": {"method": "r²SCAN+rVV10", "program": "dft", "energy_above_hull_meV_per_atom": 35, "band_gap_eV": 0.74, "magnetic_order": "ferromagnetic", "kind_of_order_is_decided_in_this_method": false}, "notes_on_the_results": {"notes": ["Both edges belong to the majority spin.", "The valence bands are as high at the zone-boundary point k = (0, 0, 0.5), to within 0.01 eV.", "The conduction bands are as low at Γ, to within 0.01 eV.", "The remaining notes are on the crystal's structure and ground state.", "The magnetic order is undecided, since the lowest states are too close to rank with confidence."]}, "run_times": {"this_property": ["HSE06 single point with band energies (42 atoms, 20 k-points, bands at 7 k-points, spin-polarised): 3.9 min on 32 vCPUs (Intel Xeon)."]}}